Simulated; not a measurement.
{"formula": "Ba8CoNb6O24", "space_group": "P-3m1", "property": "band gap", "method": {"name": "HSE06, without phonons or spin–orbit coupling", "program": "dft", "known_error": "In our tests on 44 magnetic insulators of 3d metals, HSE06 missed the measured gap, mostly an edge of absorption, by 0.7 eV on average, and was usually too wide."}, "notes": ["The least direct gap is taken within one spin.", "Excitations within a partly filled d shell can absorb light far below this gap.", "The remaining notes are on the crystal's structure and ground state.", "r²SCAN+U can choose the wrong magnetic order, or give one to a crystal that really has none."], "caution": "The crystal's structure or ground state is in some doubt; see the notes after the results.", "values": {"band_gap_eV": 3.28, "gap_type": "indirect", "valence_top_at": "L", "conduction_bottom_at": "A", "least_direct_gap_eV": 3.63, "least_direct_gap_at": "M", "sizes_of_the_largest_moments_within_atomic_spheres_μB": {"Co": 2.66}}, "structure": {"cell": {"a": 5.801, "c": 18.928}, "sites": [["Ba", "2c", 0, 0, 0.1857], ["Ba", "2d", "1/3", "2/3", 0.0616], ["Ba", "2d", "1/3", "2/3", 0.4559], ["Ba", "2d", "1/3", "2/3", 0.6824], ["Co", "1a", 0, 0, 0], ["Nb", "2c", 0, 0, 0.3853], ["Nb", "2d", "1/3", "2/3", 0.2535], ["Nb", "2d", "1/3", "2/3", 0.8786], ["O", "6i", 0.1637, 0.8363, 0.5707], ["O", "6i", 0.1692, 0.8308, 0.3072], ["O", "6i", 0.1726, 0.8274, 0.9342], ["O", "6i", 0.4988, 0.5012, 0.1871]], "relaxed_in": "r²SCAN+U (U = 2.3 eV on Co)", "starting_structure": "a calculated one from the Materials Project"}, "ground_state": {"method": "r²SCAN+U", "program": "dft", "energy_above_hull_meV_per_atom": 0, "band_gap_eV": 2.56, "magnetic_order": "ferromagnetic", "kind_of_order_is_decided_in_this_method": false}, "notes_on_the_results": {"notes": ["Both edges belong to the minority spin.", "The remaining notes are on the crystal's structure and ground state.", "The magnetic order is undecided, since the lowest states are too close to rank with confidence.", "The gap depends on the order: in r²SCAN+U and on the same k-points, another state, with opposed spins and no net moment, has a gap that is 0.20 eV wider."]}, "run_times": {"this_property": ["HSE06 single point with band energies (39 atoms, 12 k-points, bands at 5 k-points, spin-polarised): 4.2 min on 16 vCPUs (Intel Xeon)."]}}